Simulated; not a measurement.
{"formula": "RbCdRuCl6", "space_group": "C2", "property": "Bader charges", "method": {"name": "r²SCAN+rVV10, with Bader's analysis of the density", "program": "our DFT code", "known_error": "In our tests on over 100 crystals, our DFT code's and VASP's mean charges of an element differed by 0.01 e in the median, and by about 0.3 e at most, in perchlorates, where our DFT code's match a calculation with all the electrons."}, "notes": ["A Bader charge is not an oxidation state: in a salt it's usually smaller, and in an alloy it also counts how the atoms share the space.", "Our own script averages the atoms' charges, and gives any maximum of the density on a bond between two like atoms of a non-metal or metalloid to those atoms.", "The remaining notes are on the crystal's structure and ground state.", "Without a U, the gap in r²SCAN+rVV10 of a compound with moments on an open d shell can be several times too narrow.", "r²SCAN+rVV10 can choose the wrong magnetic order, or give one to a crystal that really has none."], "caution": "The crystal's structure or ground state is in some doubt; see the notes after the results.", "structure": {"cell": {"a": 15.562, "b": 11.151, "c": 6.57, "beta": 114.34}, "sites": [["Rb", "2a", 0, 0, 0], ["Rb", "2b", 0, 0.4689, 0.5], ["Cd", "4c", 0.2464, 0.815, 0.7226], ["Ru", "4c", 0.2479, 0.1514, 0.7681], ["Cl", "4c", 0.1464, 0.2832, 0.8486], ["Cl", "4c", 0.1483, 0.166, 0.3833], ["Cl", "4c", 0.1524, 0.6558, 0.843], ["Cl", "4c", 0.1528, 0.5059, 0.2863], ["Cl", "4c", 0.1533, 0.9915, 0.7958], ["Cl", "4c", 0.1584, 0.805, 0.2876]], "relaxed_in": "r²SCAN+rVV10", "starting_structure": "a calculated one from the Alexandria database"}, "values": {"mean_charges_e": {"Rb": 0.89, "Cd": 1.21, "Ru": 1.24, "Cl": -0.56}, "mean_basin_volumes_Å3": {"Rb": 28.6, "Cd": 16.1, "Ru": 13.4, "Cl": 30.5}}, "ground_state": {"method": "r²SCAN+rVV10", "program": "our DFT code", "energy_above_hull_meV_per_atom": 48, "magnetic_order": "ferromagnetic", "kind_of_order_is_decided_in_this_method": false}, "notes_on_the_results": {"notes": ["The basins leave out 7% of the cell, where the density is under 0.001 electrons per bohr³.", "The remaining notes are on the crystal's structure and ground state.", "The crystal's relaxation began in space group P312 with 9 atoms in the primitive cell, and didn't keep that symmetry.", "The ground state leaves out spin–orbit coupling, which is strong on Ru, and can change or remove the moments, and with them the order and any gap."]}, "run_times": {"this_property": ["Our DFT code, r²SCAN+rVV10 single point with Bader charges (36 atoms, 48 k-points, spin-polarised): 7.4 min on 16 vCPUs (Intel Xeon)."]}}